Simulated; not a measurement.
{"formula": "NaAg2ThCl8", "space_group": "P2/m", "property": "refractive index and optical absorption", "method": {"name": "r²SCAN+rVV10 by independent particles, moved to HSE06's gap, without excitons, local fields, phonons or spin–orbit coupling", "program": "dft", "known_error": "We have no test on magnets, and in our tests on 54 other crystals with direct gaps over 1.2 eV, it missed the refractive index measured below the gap by 3% on average."}, "notes": ["In a magnet one shift for all transitions is crude, and those within an ion's own shell, which colour many such crystals, are missing.", "The onsets share the error of HSE06's gap. We have no test on such magnets, and in our tests on 44 magnetic insulators of 3d metals HSE06 missed the measured gap by 0.7 eV on average.", "The remaining notes are on the crystal's structure and ground state.", "r²SCAN+rVV10 can choose the wrong magnetic order, or give one to a crystal that really has none."], "caution": "Some of these results are doubtful; see the notes after them.", "values": {"refractive_index_at_long_wavelengths": 3.26, "electronic_permittivity": 10.7, "refractive_index_at_589_nm": 1.82, "refractive_index_at_589_nm_by_polarisation": {"along b": 1.79, "at 18° from a": 1.87, "at 13° from c": 1.86}, "birefringence_at_long_wavelengths": 3.011, "birefringence_at_589_nm": 0.072, "abbe_number": null, "onset_of_direct_absorption_at_1_per_μm_eV": 0.37, "onset_above_band_gap_eV": 0.06, "onset_of_direct_absorption_at_10_per_μm_eV": 0.38, "direct_absorption_at_589_nm_per_μm": 9.4, "efficiency_of_an_ideal_solar_cell_0.5_μm_thick_by_direct_absorption_percent": 2.9}, "structure": {"cell": {"a": 6.144, "b": 7.857, "c": 6.584, "beta": 94.36}, "sites": [["Na", "1a", 0, 0, 0], ["Ag", "2l", 0.5, 0.2321, 0.5], ["Th", "1b", 0, 0.5, 0], ["Cl", "2m", 0.2516, 0, 0.3588], ["Cl", "2n", 0.2714, 0.5, 0.3551], ["Cl", "4o", 0.2424, 0.2572, 0.8484]], "relaxed_in": "r²SCAN+rVV10", "starting_structure": "a calculated one from the Alexandria database"}, "ground_state": {"method": "r²SCAN+rVV10", "program": "dft", "energy_above_hull_meV_per_atom": 73, "magnetic_order": "antiferromagnetic", "kind_of_order_is_decided_in_this_method": false}, "notes_on_the_results": {"notes": ["Every transition is moved up by 0.14 eV, which makes the least direct gap 0.37 eV, as in HSE06. The band gap in HSE06 is 0.31 eV, and without phonons nothing is absorbed between the two.", "The transition across r²SCAN+rVV10's least direct gap is weak: its Kane energy 2|p|²/m is 0.07 eV, as a mean over polarisations. No transition at that point up to 3.0 eV higher has a mean Kane energy of 1 eV. But absorption is strong just above that gap, so the transition across the least direct gap doesn't describe the edge.", "Some polarisation reaches 1 per μm at 0.37 eV, and at 0.60 eV all of them do, a spread of 0.22 eV. The first polarisation lies along b and the last at 20° from c, 90° apart.", "Up to 7 eV, the mean ε₂, smoothed by 0.1 eV, has peaks of 1.8 at 2.0 eV, 0.86 at 3.2 eV and 3.5 at 6.7 eV.", "Light of 589 nm lies above the direct gap, so the index there is the real part of a complex one, which we haven't tested and which can change fast with the wavelength. The mean index doesn't rise from 656 nm to 486, where it is 2.39 and 1.82, so it has no Abbe number.", "Sunlight (AM1.5G) offers 68.9 mA/cm² above the band gap of 0.31 eV, of which a film 500 nm thick on a mirror, with no reflection at its front, absorbs 41.4 by direct transitions. With only the radiative loss of a perfect absorber with that gap, a film's efficiency would be 2.9%.", "Where absorption is strong near so narrow a direct gap, a small error in that gap changes the index greatly, even at long wavelengths. So the index, the permittivity and any birefringence may be far off.", "The remaining notes are on the crystal's structure and ground state.", "The magnetic order is undecided, since the lowest states are too close to rank with confidence.", "In r²SCAN+rVV10, a gap as narrow as this crystal's is often half the real one, or less."]}, "run_times": {"this_property": ["HSE06 single point with band energies, 2 runs (24 atoms, 18 k-points, spin-polarised): 57 s (bands at 6 k-points) and 1.7 min (bands at 7 k-points) on 32 vCPUs (Intel Xeon).", "PBEsol+U single point (24 atoms, 4 k-points, spin-polarised): 14 s on 4 vCPUs (Intel Xeon).", "HSE06 single point (24 atoms, 18 k-points, spin-polarised): 66 s on 32 vCPUs (Intel Xeon).", "r²SCAN+rVV10 single point with independent-particle optics (24 atoms, 144 k-points, 72-point k-mesh for the optics, 253 bands, k·p interpolation between the k-points, spin-polarised): 2.9 min on 16 vCPUs (Intel Xeon).", "r²SCAN+rVV10 single point with independent-particle optics (24 atoms, 144 k-points, 1 k-point for the optics, 55 empty bands, spin-polarised): 2.6 min on 16 vCPUs (Intel Xeon).", "Together these used 3.5 vCPU-hours."]}}